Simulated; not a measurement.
{"formula": "ScZrS3", "space_group": "P-6c2", "property": "plasma frequency and Fermi velocity", "method": {"name": "r²SCAN", "program": "The DFT code and BoltzTraP2 26.3.1", "known_error": "In our tests on 28 metals, its plasma frequencies missed the measured ones by 13% in the median and were mostly too high, most of all in the magnets Fe and FeSn, at 1.7 and 2.6 times the measured."}, "notes": ["BoltzTraP2 interpolated the bands from 216 irreducible k-points. The sums over the Fermi surface are at 300 K, without spin–orbit coupling. The plasma frequency is Drude's, unscreened. All electrons are taken to have one mean free path λ, which isn't calculated. Correlations that make electrons heavier are left out."], "structure": {"cell": {"a": 6.357, "c": 6.282}, "sites": [["Sc", "2a", 0, 0, 0], ["Zr", "2c", "1/3", "2/3", 0], ["S", "6k", 0.0166, 0.3313, 0.25]], "relaxed_in": "r²SCAN", "starting_structure": "a calculated one from the Alexandria database"}, "values": {"plasma_frequency_eV": 2.85, "rms_fermi_velocity_1e5_m_per_s": 5.54, "resistivity_times_mean_free_path_1e-16_ohm_m2": 34.4, "lowest_plasma_frequency_eV": 1.56, "highest_plasma_frequency_eV": 4.42, "resistivity_times_mean_free_path_along_best_axis_1e-16_ohm_m2": 15.4, "resistivity_times_mean_free_path_along_worst_axis_1e-16_ohm_m2": 90.2}, "ground_state": {"method": "r²SCAN", "program": "dft", "energy_above_hull_meV_per_atom": 83, "magnetic_order": "none"}, "notes_on_the_results": {"notes": ["The plasma frequency is 1.56 eV in the ab plane and 4.42 along c, with a root mean square of 2.85. On their own k-mesh, these sums have 0.22 states per eV and atom at the Fermi level.", "The resistivity times λ is 90.2 × 10⁻¹⁶ Ω m² in the ab plane and 15.4 along c, with a harmonic mean of 34.4."]}, "run_times": {"this_property": ["r²SCAN single point with band energies (10 atoms, 252 k-points, bands at 50 k-points): 18 s on 4 vCPUs (Intel Xeon).", "r²SCAN single point with band energies, 4 runs (10 atoms, 252 k-points): from 8 s (bands at 96 k-points) to 28 s (bands at 320 k-points) on 16 vCPUs (Intel Xeon), summing to 66 s.", "BoltzTraP2, band interpolation and Boltzmann transport, 3 runs (10 atoms, 2 bands): from 2 s (50 irreducible k-points) to 2 s (216 irreducible k-points) on 4 vCPUs (AMD EPYC), summing to 6 s.", "Together these used 19 vCPU-minutes."]}}